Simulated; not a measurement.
{"material": "amorphous Ge₉In₇Te₇₂S₁₂", "family": "selector and phase-change alloys", "design": {"base": "Te", "second": "S", "second_percent": 12, "third": "In", "third_percent": 7, "fourth": "Ge", "fourth_percent": 9}, "nominal_atomic_percent": {"Ge": 9.0, "In": 7.0, "S": 12.0, "Te": 72.0}, "method": "A learned potential (a NEP) cooled 6 melts of about 100 atoms (starting temperature 1200 K) at 0.7 K/ps, under 0.3 GPa, and another, PET-MAD, annealed them. r²SCAN+rVV10 then relaxed each glass's atoms and volume at 0 K. The melts were cooled under a load, which was chosen to bring six trial glasses near their measured densities. So fast a quench leaves more disorder than a real glass has, and the composition may really crystallise or unmix. VASP then calculated the cells in r²SCAN+rVV10 at one k-point, without spin. A cell counts as relaxed if no force is over 0.15 eV/Å. A learned potential proposes how the ions follow a strain or a field, and directions in which it slides are pinned. That can leave one cell's modulus a fifth too high. The moduli are Voigt's averages, an upper bound. Neighbours are counted within 0.4 Å of the sum of their covalent radii but not across four-membered rings, and their means are over the atoms. The mean bond length averages each kind of bond's median. The formation energy is from the elements' crystals and molecules, whose runs had their own cutoff and k-meshes, with no correction. The electrons' responses are plain r²SCAN's. The spectrum is of independent electrons on a finer mesh, with the empty bands raised by HSE06's shift. Tauc's line is fitted where α is 100,000 to 400,000 per cm. The index is at 1550 nm, from that spectrum alone. The index leaves out the defects' absorption, below the Tauc gap or under 0.25 eV in r²SCAN. A nearly gapless cell's index can be a fifth from the others'.", "check_against_measurements": {"summary": "Against measurements on chalcogenide films and glasses, this method's mean error, and its root-mean-square error in a change, were: density 3% low and 4% (32 cases, and 1 with no value); Young's modulus 14% low and 20% (32 cases); index 7% high and 11% (18 cases); dielectric constant κ 4% high and 24% (8 cases, and 2 with no value); Tauc gap 22% low and 29% (27 cases). Over amorphous materials of all sorts, they were 1% high and 2% for 50 bond lengths, and 1% high and 13% for 53 coordination numbers. Between like materials the Tauc gap did no better than predicting no change. There were too few cases to judge dielectric constant κ. No formation energy or thermal conductivity was compared.", "properties": {"density": {"bar": "met", "least_change_taken_as_resolved": "10%"}, "Young's modulus": {"bar": "missed, with an error in a change of 20%, against a bar of 13% and 44% for predicting no change", "least_change_taken_as_resolved": "22%"}, "refractive index": {"bar": "missed, with an error in a change of 11%, against a bar of 3.5% and 22% for predicting no change", "least_change_taken_as_resolved": "13%"}, "mean bond length": {"bar": "missed, with an error in a change of 2.7% among films, against a bar of 2% and 22% for predicting no change", "least_change_taken_as_resolved": "4%"}, "mean coordination number": {"bar": "missed, with an error in a change of 13% (15% among films), against a bar of 10% and 69% for predicting no change", "least_change_taken_as_resolved": "17%"}}, "failed": {"Tauc gap, between like materials": "an error in a change of 29%, against a bar of 9% and 24% for predicting no change"}}, "remarks": ["Tauc's line is fitted to the cells' mean r²SCAN spectrum of independent electrons, raised by that much, where α is 100,000 to 400,000 cm⁻¹."], "density_g_per_cm3": {"mean": 5.333, "standard_error": 0.022, "cells": 6}, "youngs_modulus_gpa": {"mean": 20.055, "standard_error": 1.063, "cells": 6}, "refractive_index": {"mean": 4.158, "standard_error": 0.081, "cells": 4}, "tauc_gap_ev": {"mean": 0.562, "standard_error": 0.062, "cells": 4}, "mean_coordination": {"mean": 2.578, "standard_error": 0.033, "cells": 6}, "mean_bond_length_angstrom": {"mean": 2.707, "standard_error": 0.008, "cells": 6}, "formation_energy_ev_per_atom": {"mean": -0.028, "standard_error": 0.003, "cells": 6}, "reuss_lower_bound_on_youngs_modulus_gpa": 18.266, "neighbours": {"Ge": {"Ge": {"number": 0.037, "median_distance_angstrom": 2.504}, "S": {"number": 1.611, "median_distance_angstrom": 2.253}, "Te": {"number": 2.333, "median_distance_angstrom": 2.623}}, "In": {"S": {"number": 1.69, "median_distance_angstrom": 2.529}, "Te": {"number": 2.571, "median_distance_angstrom": 2.846}}, "S": {"Ge": {"number": 1.208, "median_distance_angstrom": 2.253}, "In": {"number": 0.986, "median_distance_angstrom": 2.529}}, "Te": {"Ge": {"number": 0.292, "median_distance_angstrom": 2.623}, "In": {"number": 0.251, "median_distance_angstrom": 2.846}, "Te": {"number": 1.754, "median_distance_angstrom": 2.835}}}, "spectrum": {"note": "Near and below the gap it includes the defect states that so fast a quench leaves.", "photon_energy_ev": [0.1, 0.6, 1.1, 1.6, 2.1, 2.6, 3.1, 3.6], "epsilon_2": [0.0, 12.487, 7.654, 11.735, 15.364, 15.992, 13.791, 10.44]}, "notes_on_the_results": {"remarks": ["Cell 1 gave no response to a field. Its gap in r²SCAN is under 0.25 eV, which is too narrow for a finite field.", "Cell 2 gave no response to a field. Its gap in r²SCAN is under 0.25 eV, which is too narrow for a finite field.", "Cell 3 gave no response to a field. Its gap in r²SCAN is under 0.25 eV, which is too narrow for a finite field.", "Cell 4 gave no response to a field. Its gap in r²SCAN is under 0.25 eV, which is too narrow for a finite field.", "HSE06's highest filled and lowest empty levels at Γ, which may be a defect's, lie 0.25, 0.37, 0.39, 0.19 eV apart in the cells. It puts the six levels on each side of the gap 0.27 eV further apart, on average, than r²SCAN does.", "The cells' own indices are 4.106, 3.991, 4.155, 4.372, and those cells' mean density is 5.356 g/cm³.", "These cells' mean spectrum absorbs at the index's wavelength (α is about 70,000 cm⁻¹), so that figure is the real part."]}, "run_times": ["melt and quench on a learned NEP in LAMMPS, and an anneal on PET-MAD-S 1.6, 6 runs (97 to 102 atoms): 949 to 1,612 s each on 4 vCPUs (AMD EPYC).", "r²SCAN+rVV10 relaxation in VASP, 6 runs (97 to 102 atoms): 1,266 to 3,472 s each on 16 vCPUs (AMD EPYC, Intel Xeon).", "a step, with no result, 4 runs: 95 to 179 s each on 16 vCPUs (AMD EPYC, Intel Xeon).", "r²SCAN+rVV10 elastic constants in VASP, 6 runs (97 to 102 atoms): 885 to 2,104 s each on 16 vCPUs (AMD EPYC, Intel Xeon).", "HSE06 levels in VASP, 4 runs (97 to 102 atoms): 213 to 320 s each on 16 vCPUs (AMD EPYC, Intel Xeon).", "r²SCAN optical spectrum in VASP, 4 runs (97 to 102 atoms): 569 to 1,205 s each on 16 vCPUs (AMD EPYC)."]}